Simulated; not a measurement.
{"formula": "Bi2(SO4)3", "space_group": "R-3c", "property": "spin–orbit splittings at the band edges", "method": {"name": "r²SCAN with spin–orbit coupling", "program": "dft", "known_error": "In our tests on 11 semiconductors with no atom heavier than tellurium, r²SCAN's split-off energies were typically 5% under the measured ones (in Carrier and Wei, arXiv:cond-mat/0403409), while its gaps are usually too narrow, and its spin splittings have had only one test against measurement (Sakano et al., arXiv:1205.3005)."}, "notes": ["The bands, and so the gap, were made self-consistent with spin–orbit coupling, with no atom moved.", "The crystal has an inversion, which with time reversal keeps every level twofold, so no band's spins are split.", "The remaining notes are on the crystal's structure and ground state.", "With spin–orbit coupling a gap in r²SCAN is usually too narrow, so it needn't be nearer the real one than the gap without."], "values": {"r²SCAN_gap_without_the_coupling_eV": 4.52, "r²SCAN_gap_with_the_coupling_eV": 3.34, "valence_top_at": "Γ", "conduction_bottom_at": "Γ", "valence_spin_splitting_meV": 0, "valence_spin_splitting_coefficient_α_eV_Å": 0, "conduction_spin_splitting_meV": 0, "conduction_spin_splitting_coefficient_α_eV_Å": 0}, "structure": {"cell": {"a": 9.343, "c": 23.494}, "sites": [["Bi", "12c", 0, 0, 0.1424], ["S", "18e", 0.3, 0, 0.25], ["O", "36f", -0.0016, 0.2104, 0.1982], ["O", "36f", 0.016, 0.2001, 0.9184]], "relaxed_in": "r²SCAN", "starting_structure": "a calculated one from the Alexandria database"}, "ground_state": {"method": "r²SCAN", "program": "dft", "energy_above_hull_meV_per_atom": 40, "magnetic_order": "none"}, "notes_on_the_results": {"notes": ["Without the coupling, neither edge is a threefold level that lies clear of the other bands, so no split-off energy is given.", "The remaining notes are on the crystal's structure and ground state.", "The crystal lies 40 meV per atom above another structure of this formula, one from the Materials Project in space group C2/c.", "Without spin–orbit coupling, a wide gap in r²SCAN of an oxide of Bi is typically within about 10% of the measured edge of absorption."]}, "run_times": {"this_property": ["r²SCAN+SOC single point with band energies (34 atoms, 16 k-points, with a search for the band edges over many further k-points): 20 s on 16 vCPUs (AMD EPYC)."]}}